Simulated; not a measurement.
{"formula": "K2DyTmTe4", "space_group": "P2/m", "property": "relaxed structure and formation energy", "method": {"name": "r²SCAN+rVV10", "program": "our DFT code"}, "notes": ["A learned potential took the relaxation's first steps, and DFT finished it. No distortion of lower symmetry was looked for, except any that an order of spins or orbitals brings, so the crystal may be unstable against one.", "The values with spin–orbit coupling rest on a further run, with no atom moved. All the others leave it out. In our tests on six compounds, our DFT code and VASP differed by 0.01 eV per atom on average in the coupling's effect on the formation energy.", "The hull is built from a list of measured and predicted phases of these elements, in the same method. Most of those were relaxed by a learned potential and then loosely by DFT, which in a few left the potential's cell as it was.", "A label such as K1 counts that element's sites, in the structure's order.", "The formation energy is relative to bcc K, hcp Dy (taken without spin, though weak 5d moments would lower that metal by about 20 meV per atom in r²SCAN with 4f frozen), hcp Tm (taken without spin, though weak 5d moments would lower that metal by about 25 meV per atom in r²SCAN with 4f frozen) and trigonal Te.", "Our list of phases has no other structure of this formula, so none was compared.", "Dy and Tm are calculated as trivalent, with their 4f electrons held in the core, so those moments and levels are left out. Their PAW files are pslibrary's, regenerated with an added f projector that was set by agreement with VASP.", "Holding 4f in the core leaves false steps in formation energy from one lanthanide to the next. The energy above the hull mostly cancels these steps. A frozen 4f shell overstates the lanthanides' contraction. In our r²SCAN tests against measured cells, insulators' volumes were typically 2% too large with Pr or Nd and 1 to 2% too small with Dy to Tm, against 0.5% too large with Y, La or Lu. Tm's empty 4f level may really lie below the conduction band, and narrow the gap.", "The gap in r²SCAN+rVV10 is typically 20 to 30% too narrow, by our tests.", "With spin–orbit coupling a gap in r²SCAN+rVV10 is usually too narrow, so it needn't be nearer the real one than the gap without.", "Its values with spin–orbit coupling are our DFT code's without it, plus the changes that VASP finds in r²SCAN, since our DFT code can't add it with our PAW files that hold 4f electrons in the core."], "values": {"formation_energy_eV_per_atom": -1.642, "energy_above_hull_meV_per_atom": 0, "band_gap_eV": 1.57, "gap_is_direct": true, "least_direct_gap_eV": 1.57, "density_g_per_cm3": 5.56, "volume_Å3_per_atom": 34.37, "magnetic_order_without_4f_moments": "none", "formation_energy_with_spin_orbit_eV_per_atom": -1.628, "band_gap_with_spin_orbit_eV": 1.26, "least_direct_gap_with_spin_orbit_eV": 1.26, "dimensions_of_bonding": 3, "is_polar": false, "nearest_neighbours_Å": {"Tm–Te": 3.06, "Dy–Te": 3.08, "K–Te": 3.46}, "neighbours": {"K1": "6 Te at 3.48 Å [KTe₆ octahedron, angles 79 to 101°]", "K2": "6 Te at 3.46 Å [KTe₆ octahedron, angles 79 to 101°]", "Dy": "6 Te at 3.08 Å [DyTe₆ octahedron]", "Tm": "6 Te at 3.06 Å [TmTe₆ octahedron]", "Te1": "1 Tm at 3.06 Å, 2 Dy at 3.08 Å and 3 K (2 at 3.46 and 1 at 3.48 Å)", "Te2": "2 Tm at 3.06 Å, 1 Dy at 3.08 Å and 3 K (1 at 3.46 and 2 at 3.48 Å)"}, "lowest_mixture_of_other_formulas": [{"formula": "KDyTe2", "space_group": "R-3m", "share_of_atoms": 0.5, "formation_energy_eV_per_atom": -1.656, "structure_is_by_analogy": true}, {"formula": "KTmTe2", "space_group": "R-3m", "share_of_atoms": 0.5, "formation_energy_eV_per_atom": -1.629, "structure_is_by_analogy": true}], "energy_above_that_mixture_meV_per_atom": 0}, "structure": {"cell": {"a": 7.672, "b": 4.428, "c": 8.491, "beta": 107.54}, "sites": [["K", "1a", 0, 0, 0], ["K", "1e", 0.5, 0.5, 0], ["Dy", "1f", 0, 0.5, 0.5], ["Tm", "1g", 0.5, 0, 0.5], ["Te", "2m", 0.2396, 0, 0.7107], ["Te", "2n", 0.266, 0.5, 0.2907]], "relaxed_in": "r²SCAN+rVV10", "before_relaxation": {"source": "a calculated one from the Alexandria database", "space_group": "P2/m", "cell": {"a": 7.747, "b": 4.474, "c": 8.634, "beta": 107.37}, "sites": [["K", "1a", 0, 0, 0], ["K", "1e", 0.5, 0.5, 0], ["Dy", "1f", 0, 0.5, 0.5], ["Tm", "1g", 0.5, 0, 0.5], ["Te", "2m", 0.2383, 0, 0.7078], ["Te", "2n", 0.267, 0.5, 0.2933]]}}, "notes_on_the_results": {"notes": ["Through its 6 Te, Dy shares edges with 2 Dy and 4 Tm. Through its 6 Te, Tm shares edges with 4 Dy and 2 Tm. That count leaves out K.", "No moments survive from a start with parallel spins.", "The band gap is direct, at Γ. The conduction bands are as low at the zone-boundary point k = (0.5, 0.5, −0.5), to within 0.01 eV. Here k is in the reciprocal axes of the conventional cell.", "In VASP's r²SCAN, the gap with spin–orbit coupling is 1.29 eV, against 1.60 eV without it. Its band edges weren't searched for again with spin–orbit coupling, so its gap with that may be too wide."], "on_the_method": {"known_error": "On compounds with a large volume per atom in our tests, it missed measured formation enthalpies by 0.06 eV per atom and volumes by 1.7% on average. Its competing phases and elements may have used any of our builds. Put on one zero, their energies agreed within 0.13 meV per atom in nine of ten, but about one magnetic run in fifty ended in another state."}}, "run_times": {"relaxation_and_ground_state": ["The learned potential PET-OMat, first guess at the structure, which DFT may not use (8 atoms): 9 s on 4 vCPUs (AMD EPYC).", "Our DFT code, r²SCAN+rVV10 single point, 2 runs (8 atoms): 22 s (140 k-points) and 27 s (32 k-points, spin-polarised) on 4 vCPUs (Intel Xeon).", "Our DFT code, r²SCAN+rVV10 relaxation (8 atoms, 32 k-points, 5 steps): 30 s on 4 vCPUs (Intel Xeon).", "Our DFT code, r²SCAN+rVV10 single point with band energies (8 atoms, 36 k-points, bands at 96 k-points): 13 s on 16 vCPUs (Intel Xeon).", "Our DFT code, r²SCAN+rVV10 single point with band energies (8 atoms, 36 k-points, bands at 21 k-points): 18 s on 4 vCPUs (Intel Xeon)."]}}